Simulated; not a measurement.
{"material": "amorphous SiO₂/largely crystalline HfO₂ with an oxide layer of 75% B and 25% Li", "family": "dipole layers between amorphous silica and largely crystalline hafnia", "design": {"dopant": "Li", "codopant": "B", "share": 75}, "added_cations_1e14_per_cm2": {"B": 5.44, "Li": 1.81}, "method": "Learned potentials made this structure. NEP89 quenched the two films, and PET-MAD relaxed them, and then, with every mass set to 25 u, melted the middle of the stack at 5000 K, held it at 3200 K for 4.5 ps, cooled it to 1400 K in 9 ps and then to 100 K, and relaxed it. r²SCAN at 500 eV (PAW, Γ point, dipole correction) then relaxed it for up to 12 steps, towards 0.12 eV/Å. Atoms tagged 0 stayed where the potentials put them, and those tagged 2 moved as one body. The undoped stacks' and crystalline oxides' values were calculated beforehand in the DFT code, with the same PAW files. A threshold shift is the vacuum step of a blank, which is the same stack with a layer of HfO₂, less this stack's.", "check_against_measurements": "This method missed its check: for six elements, differences between mean shifts were 0.32 V off, where 0.25 was allowed and predicting no change gives 0.44. That supports a large change's direction, and not its size. The other quantities are unchecked. No measured shift was compared for B. No measured shift was compared for Li.", "limits": "There is no silicon channel, gate metal or fixed charge, and the layer was put at the interface by hand. The potentials have no explicit long-range electrostatics. PET-MAD's energies favour large dipoles more than r²SCAN's do, so it probably exaggerates differences between layers. The slab's free faces can set its gap. The melt's height is fixed by an assumed volume for each oxide, which the added thickness mostly repeats.", "note": "This is one small glass. Its step scatters from glass to glass by 0.6 to 1.2 V, depending on the layer, so only the mean of many is a prediction. A state's shares are as the DFT code divides it among the atoms, and another division would give other shares.", "zero_of_the_shifts": "The blank only adds HfO₂ to HfO₂, which should shift nothing, yet its vacuum step lies 0.26 ± 0.05 V from that of the stack with no layer, for an unknown cause. So the zero of these shifts is unsure by about that much, and those from the blank were mostly more negative than the measured ones.", "threshold_shift_of_all_cells_V": {"mean": -0.619, "standard_error": 0.096, "cells": 128, "mean_from_the_stack_with_no_layer": -0.355}, "r2SCAN": {"vacuum_step_hafnia_less_silica_eV": -1.787, "slab_gap_eV": 3.21, "highest_filled_state_shares": {"O": 0.93, "Si": 0.07, "Hf": 0.0, "Li": 0.0, "B": 0.0}, "lowest_empty_state_shares": {"O": 0.38, "Si": 0.0, "Hf": 0.62, "Li": 0.0, "B": 0.0}, "threshold_shift_V": 0.819, "largest_force_left_eV_per_angstrom": 0.473, "dopants": {"B": {"effective_coordination_number": 2.94, "oxygen_bond_angstrom": 1.372, "share_of_its_oxygens_on_Si": 0.22, "share_of_its_oxygens_on_Hf": 0.83}, "Li": {"effective_coordination_number": 3.7, "oxygen_bond_angstrom": 1.943, "share_of_its_oxygens_on_Si": 0.25, "share_of_its_oxygens_on_Hf": 0.75}}, "Si_O_Si_bridges": 44, "oxygens_on_one_Si": 7, "O_O_bonds": 0}, "structure_from_the_learned_potentials": {"cell_angstrom": [10.5, 10.5, 28.0], "elements": "O O O Si O O Si O O Si Si Si O O Si Si O Si O Si O Si Si Si O O Si O Si O O O Si Si O O Si O O Si O O Si O O O O O O O O O O Si O Si Si O O Si O O O O O O O O Si O O O O Hf Hf O O O O O O O O Hf Hf O O Hf O O O Hf O O O O Hf Hf O O O O Hf O Hf O O O Hf O Hf Hf O O O O O Hf Hf Hf O O O Hf Hf O O Hf O Hf O O O Hf O Hf O O O O Hf O Hf O O O O Li O O B O O O Li B B O B B B O", "tags": "011011110011110001000010000011011101011110111101000011001110011110001010212112212221211212111111112222111222212212111221122122111222221121122211111111111111111111", "positions_angstrom": [[9.99, 1.163, 5.243], [6.539, 1.516, 10.472], [4.106, 8.687, 13.103], [6.334, 0.602, 7.033], [10.054, 8.465, 9.243], [7.446, 5.52, 12.208], [8.147, 4.14, 11.785], [10.381, 9.514, 11.707], [8.33, 4.993, 7.736], [7.31, 4.896, 9.0], [10.5, 1.773, 9.167], [3.526, 8.161, 9.076], [8.068, 9.781, 10.584], [0.409, 3.08, 10.024], [10.016, 8.405, 7.624], [2.273, 7.023, 6.853], [2.165, 5.665, 5.955], [7.333, 6.827, 11.251], [5.89, 4.426, 8.319], [10.462, 2.546, 6.032], [2.137, 4.033, 8.025], [7.879, 7.685, 5.81], [3.487, 3.788, 11.619], [8.198, 4.75, 6.119], [9.816, 9.944, 7.123], [5.176, 10.099, 6.481], [4.969, 8.501, 6.703], [7.59, 0.715, 6.015], [5.328, 1.192, 11.491], [7.044, 6.326, 9.733], [8.616, 7.689, 7.247], [4.142, 2.291, 11.415], [0.512, 3.227, 11.613], [9.373, 8.8, 10.657], [2.608, 6.528, 8.378], [7.917, 3.949, 10.19], [9.007, 10.452, 5.798], [1.956, 3.652, 12.24], [3.415, 4.556, 10.209], [7.64, 0.578, 9.741], [0.283, 1.684, 12.235], [3.49, 7.952, 6.259], [4.798, 8.62, 11.635], [8.799, 7.482, 11.367], [8.954, 1.44, 9.478], [4.865, 10.177, 11.158], [8.546, 9.016, 5.046], [7.498, 3.006, 12.731], [6.987, 0.029, 8.398], [0.841, 7.789, 6.902], [8.214, 6.169, 5.276], [1.482, 3.083, 5.672], [2.476, 9.207, 8.699], [3.075, 9.762, 13.719], [6.249, 7.796, 5.965], [5.566, 3.624, 6.92], [2.135, 5.097, 9.295], [4.4, 4.566, 12.705], [0.926, 0.64, 9.956], [2.477, 4.132, 6.44], [10.492, 2.224, 7.615], [6.012, 1.174, 12.983], [3.882, 7.773, 10.61], [2.108, 10.323, 12.543], [10.192, 0.304, 16.013], [5.664, 2.043, 7.233], [4.088, 3.887, 6.292], [4.992, 8.235, 8.292], [0.861, 0.287, 11.566], [6.736, 4.058, 5.872], [0.928, 5.528, 10.166], [9.41, 3.754, 5.689], [3.342, 0.425, 20.94], [6.504, 0.25, 18.576], [1.929, 5.682, 21.425], [5.441, 5.742, 14.485], [7.405, 0.139, 16.9], [8.55, 2.184, 22.904], [8.552, 9.179, 22.906], [7.117, 7.19, 17.27], [0.814, 0.433, 21.14], [6.065, 3.934, 21.14], [0.492, 9.183, 22.952], [1.394, 4.681, 15.359], [9.846, 0.432, 22.532], [7.422, 9.113, 19.309], [8.404, 6.52, 14.909], [1.93, 9.182, 21.425], [3.136, 5.162, 14.625], [8.551, 5.684, 22.907], [2.462, 2.272, 19.185], [8.398, 3.779, 18.779], [7.196, 2.1, 19.255], [2.436, 2.764, 16.105], [5.809, 2.815, 15.592], [1.855, 0.282, 17.253], [8.452, 7.409, 18.744], [0.72, 9.076, 16.619], [8.593, 7.427, 20.947], [3.3, 9.18, 22.898], [8.594, 0.428, 20.949], [0.491, 2.183, 22.953], [6.515, 7.182, 15.345], [10.052, 8.317, 17.945], [0.583, 1.954, 16.735], [6.066, 0.435, 21.139], [3.34, 3.929, 20.942], [0.812, 3.932, 21.137], [4.593, 7.432, 22.527], [1.489, 4.656, 17.429], [7.182, 9.183, 21.432], [1.928, 2.183, 21.424], [1.807, 5.747, 19.317], [5.739, 2.182, 22.953], [7.507, 5.628, 19.365], [7.078, 4.057, 17.242], [8.125, 1.236, 14.096], [4.593, 0.431, 22.525], [9.846, 3.932, 22.531], [8.324, 10.127, 15.255], [4.686, 0.928, 17.625], [0.815, 7.432, 21.139], [6.066, 7.434, 21.141], [3.267, 4.182, 18.731], [4.593, 3.932, 22.526], [5.74, 5.682, 22.954], [4.736, 9.367, 18.92], [4.134, 1.802, 15.912], [2.153, 9.12, 19.341], [7.18, 2.183, 21.432], [3.298, 2.18, 22.895], [3.3, 5.684, 22.896], [0.493, 5.681, 22.951], [9.845, 7.431, 22.531], [2.42, 8.847, 14.998], [3.631, 7.728, 18.872], [3.342, 7.428, 20.94], [9.897, 2.678, 18.101], [0.08, 3.195, 15.22], [8.59, 3.931, 20.949], [7.181, 5.683, 21.433], [5.74, 9.184, 22.953], [3.124, 0.341, 18.835], [4.376, 5.876, 18.768], [3.723, 0.509, 14.509], [0.279, 6.299, 15.217], [9.734, 4.038, 12.24], [6.15, 5.688, 18.105], [4.73, 3.591, 17.496], [9.954, 5.502, 18.54], [9.614, 7.045, 15.066], [4.57, 7.95, 15.957], [9.796, 8.459, 15.195], [6.998, 8.908, 14.586], [9.356, 2.756, 13.895], [5.938, 3.517, 16.758], [7.182, 1.793, 13.279], [2.481, 7.856, 17.067], [0.783, 5.366, 18.437], [4.342, 5.178, 13.943], [3.28, 8.16, 15.943], [6.2, 7.84, 11.786]]}, "structure_after_r2SCAN": {"cell_angstrom": [10.5, 10.5, 28.0], "elements": "O O O Si O O Si O O Si Si Si O O Si Si O Si O Si O Si Si Si O O Si O Si O O O Si Si O O Si O O Si O O Si O O O O O O O O O O Si O Si Si O O Si O O O O O O O O Si O O O O Hf Hf O O O O O O O O Hf Hf O O Hf O O O Hf O O O O Hf Hf O O O O Hf O Hf O O O Hf O Hf Hf O O O O O Hf Hf Hf O O O Hf Hf O O Hf O Hf O O O Hf O Hf O O O O Hf O Hf O O O O Li O O B O O O Li B B O B B B O", "tags": "011011110011110001000010000011011101011110111101000011001110011110001010212112212221211212111111112222111222212212111221122122111222221121122211111111111111111111", "positions_angstrom": [[9.99, 1.163, 5.243], [6.576, 1.576, 10.419], [4.087, 8.775, 13.071], [6.334, 0.602, 7.033], [10.05, 8.476, 9.252], [7.458, 5.568, 12.188], [8.247, 4.24, 11.755], [10.342, 9.736, 11.627], [8.33, 4.993, 7.736], [7.31, 4.896, 9.0], [10.497, 1.791, 9.148], [3.547, 8.265, 9.085], [7.987, 9.762, 10.585], [0.239, 3.199, 9.838], [10.016, 8.405, 7.624], [2.273, 7.023, 6.853], [2.165, 5.665, 5.955], [7.359, 6.87, 11.233], [5.89, 4.426, 8.319], [10.462, 2.546, 6.032], [2.137, 4.033, 8.025], [7.879, 7.685, 5.81], [3.608, 3.807, 11.549], [8.198, 4.75, 6.119], [9.816, 9.944, 7.123], [5.176, 10.099, 6.481], [4.969, 8.501, 6.703], [7.59, 0.715, 6.015], [5.381, 1.24, 11.442], [7.072, 6.35, 9.717], [8.616, 7.689, 7.247], [4.173, 2.296, 11.32], [0.662, 3.809, 11.246], [9.366, 8.89, 10.658], [2.608, 6.528, 8.378], [7.942, 3.976, 10.179], [9.007, 10.452, 5.798], [2.078, 3.733, 12.122], [3.624, 4.599, 10.128], [7.64, 0.574, 9.733], [0.333, 1.948, 12.069], [3.49, 7.952, 6.259], [4.814, 8.671, 11.63], [8.822, 7.55, 11.378], [8.99, 1.349, 9.472], [4.942, 10.212, 11.131], [8.546, 9.016, 5.046], [7.708, 3.047, 12.676], [6.987, 0.029, 8.398], [0.841, 7.789, 6.902], [8.214, 6.169, 5.276], [1.482, 3.083, 5.672], [2.468, 9.227, 8.628], [3.014, 9.856, 13.622], [6.249, 7.796, 5.965], [5.566, 3.624, 6.92], [2.317, 5.076, 9.267], [4.524, 4.553, 12.644], [1.034, 0.767, 9.887], [2.477, 4.132, 6.44], [10.492, 2.224, 7.615], [6.06, 1.324, 12.922], [3.853, 7.85, 10.613], [2.092, 10.435, 12.438], [10.059, 0.356, 15.941], [5.664, 2.043, 7.233], [4.088, 3.887, 6.292], [4.992, 8.235, 8.292], [0.848, 0.525, 11.507], [6.736, 4.058, 5.872], [1.18, 5.255, 10.389], [9.41, 3.754, 5.689], [3.172, 0.471, 20.706], [6.376, 0.312, 18.377], [1.76, 5.728, 21.191], [5.343, 5.756, 14.498], [7.263, 0.216, 16.708], [8.381, 2.229, 22.671], [8.383, 9.225, 22.672], [6.924, 7.271, 17.105], [0.645, 0.478, 20.906], [5.896, 3.979, 20.906], [0.323, 9.229, 22.718], [1.255, 4.722, 15.062], [9.677, 0.477, 22.298], [7.266, 9.162, 19.099], [8.266, 6.622, 14.775], [1.761, 9.228, 21.192], [3.064, 5.119, 14.448], [8.382, 5.729, 22.673], [2.27, 2.326, 18.951], [8.262, 3.854, 18.557], [7.062, 2.177, 19.031], [2.408, 2.919, 16.204], [5.768, 2.871, 15.366], [1.772, 0.321, 17.032], [8.285, 7.45, 18.546], [0.584, 9.137, 16.463], [8.424, 7.472, 20.714], [3.131, 9.226, 22.664], [8.425, 0.473, 20.715], [0.322, 2.229, 22.719], [6.379, 7.28, 15.208], [9.866, 8.378, 17.737], [0.503, 2.013, 16.602], [5.897, 0.48, 20.906], [3.171, 3.975, 20.708], [0.643, 3.978, 20.903], [4.424, 7.478, 22.293], [1.266, 4.876, 17.106], [7.012, 9.229, 21.199], [1.759, 2.229, 21.191], [1.604, 5.741, 19.094], [5.57, 2.228, 22.719], [7.312, 5.674, 19.147], [7.039, 4.158, 16.975], [8.23, 1.176, 13.895], [4.424, 0.477, 22.292], [9.677, 3.977, 22.297], [8.238, 10.14, 15.109], [4.578, 1.053, 17.487], [0.646, 7.477, 20.905], [5.898, 7.479, 20.908], [3.042, 4.201, 18.329], [4.424, 3.978, 22.292], [5.571, 5.728, 22.72], [4.583, 9.415, 18.686], [4.08, 1.933, 15.778], [2.005, 9.166, 19.102], [7.011, 2.229, 21.198], [3.129, 2.226, 22.662], [3.131, 5.729, 22.663], [0.324, 5.727, 22.718], [9.676, 7.477, 22.297], [2.306, 8.926, 14.846], [3.484, 7.766, 18.625], [3.173, 7.474, 20.706], [9.801, 2.788, 17.914], [0.104, 3.113, 14.994], [8.422, 3.976, 20.715], [7.012, 5.729, 21.2], [5.571, 9.23, 22.719], [2.998, 0.388, 18.625], [4.141, 5.896, 18.502], [3.648, 0.604, 14.421], [0.148, 6.322, 14.868], [9.85, 4.35, 12.096], [5.95, 5.707, 17.884], [4.698, 3.704, 17.254], [9.755, 5.611, 18.316], [9.502, 7.104, 14.834], [4.415, 8.037, 15.898], [9.719, 8.514, 14.99], [6.857, 8.996, 14.426], [9.734, 2.434, 13.449], [5.899, 3.616, 16.506], [7.29, 1.854, 13.175], [2.277, 7.846, 16.87], [0.585, 5.479, 18.178], [4.316, 5.16, 13.869], [3.116, 8.214, 15.799], [6.182, 7.838, 11.774]]}, "run_times": ["melt and quench of 2 cells with the learned potential PET-MAD, 64 runs (162 atoms): 2,270 to 5,914 s each on 4 vCPUs (AMD EPYC, Intel Xeon).", "r²SCAN relaxation, 128 runs (162 atoms): 100 to 643 s each on 16 vCPUs (AMD EPYC, Intel Xeon).", "HSE06 single point, 4 runs (162 atoms): 391 to 588 s each on 16 vCPUs (AMD EPYC)."]}